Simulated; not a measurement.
{"formula": "WMoTe2Se2", "space_group": "P3m1", "property": "relaxed structure and formation energy", "method": {"name": "r²SCAN+rVV10", "program": "our DFT code", "known_error": "On layered crystals in our tests, it missed measured formation enthalpies by 0.08 eV per atom and volumes by 1.9% on average. Its competing phases and elements may have used any of our builds. Put on one zero, their energies agreed within 0.13 meV per atom in nine of ten, but about one magnetic run in fifty ended in another state."}, "notes": ["A learned potential took the relaxation's first steps, and DFT finished it. No distortion of lower symmetry was looked for, except any that an order of spins or orbitals brings, so the crystal may be unstable against one.", "The values with spin–orbit coupling rest on a further run, with no atom moved. All the others leave it out. In our tests on six compounds, our DFT code and VASP differed by 0.01 eV per atom on average in the coupling's effect on the formation energy.", "The hull is built from a list of measured and predicted phases of these elements, in the same method. Most of those were relaxed by a learned potential and then loosely by DFT, which in a few left the potential's cell as it was.", "In our tests the cohesive energies of 22 transition metals missed by 0.4 eV per atom on average, and a compound carries its elements' errors in proportion.", "A label such as W1 counts that element's sites, in the structure's order.", "The formation energy is relative to bcc W, bcc Mo, trigonal Te and trigonal Se.", "Its two gaps alone don't show whether spin–orbit coupling has inverted the bands.", "With spin–orbit coupling a gap in r²SCAN+rVV10 is usually too narrow, unless the bands are inverted, so it needn't be nearer the real one than the gap without."], "caution": "Some of these results are doubtful; see the notes after them.", "structure": {"cell": {"a": 3.415, "c": 27.367}, "sites": [["W", "1a", 0, 0, 0], ["W", "1b", "1/3", "2/3", 0.2503], ["Mo", "1a", 0, 0, 0.4864], ["Mo", "1b", "1/3", "2/3", 0.7358], ["Te", "1a", 0, 0, 0.6685], ["Te", "1a", 0, 0, 0.8032], ["Te", "1b", "1/3", "2/3", 0.0676], ["Te", "1b", "1/3", "2/3", 0.9324], ["Se", "1a", 0, 0, 0.1909], ["Se", "1a", 0, 0, 0.3097], ["Se", "1b", "1/3", "2/3", 0.4272], ["Se", "1b", "1/3", "2/3", 0.5457]], "relaxed_in": "r²SCAN+rVV10", "before_relaxation": {"source": "a calculated one from the Alexandria database", "space_group": "P3m1", "cell": {"a": 3.435, "c": 29.145}, "sites": [["W", "1a", 0, 0, 0], ["W", "1b", "1/3", "2/3", 0.2503], ["Mo", "1a", 0, 0, 0.491], ["Mo", "1b", "1/3", "2/3", 0.7398], ["Te", "1a", 0, 0, 0.6761], ["Te", "1a", 0, 0, 0.8036], ["Te", "1b", "1/3", "2/3", 0.0641], ["Te", "1b", "1/3", "2/3", 0.9359], ["Se", "1a", 0, 0, 0.1939], ["Se", "1a", 0, 0, 0.3066], ["Se", "1b", "1/3", "2/3", 0.4349], ["Se", "1b", "1/3", "2/3", 0.5471]]}}, "values": {"formation_energy_eV_per_atom": -0.407, "energy_above_hull_meV_per_atom": 53, "cohesive_energy_eV_per_atom": 4.54, "band_gap_eV": 0.4, "gap_is_direct": true, "least_direct_gap_eV": 0.4, "density_g_per_cm3": 8.33, "volume_Å3_per_atom": 23.04, "magnetic_order": "none", "formation_energy_with_spin_orbit_eV_per_atom": -0.39, "band_gap_with_spin_orbit_eV": 0.18, "least_direct_gap_with_spin_orbit_eV": 0.18, "dimensions_of_bonding": 2, "is_polar": true, "nearest_neighbours_Å": {"Mo–Se": 2.55, "W–Se": 2.56, "Mo–Te": 2.7, "W–Te": 2.7}, "neighbours": {"W1": "6 Te at 2.70 Å and 6 W at 3.42 Å [WTe₆ trigonal prism]", "W2": "6 Se at 2.56 Å and 6 W at 3.42 Å [WSe₆ trigonal prism]", "Mo1": "6 Se at 2.55 Å [MoSe₆ trigonal prism]", "Mo2": "6 Te at 2.70 Å [MoTe₆ trigonal prism]", "Te1 and Te2": "3 Mo at 2.70 Å", "Te3 and Te4": "3 W at 2.70 Å", "Se1 and Se2": "3 W at 2.56 Å", "Se3 and Se4": "3 Mo at 2.55 Å"}, "shortest_distances_of_other_pairs_Å": {"Mo–Mo": 3.42}, "lowest_mixture_of_other_formulas": [{"formula": "MoTe2", "space_group": "P6_3/mmc", "share_of_atoms": 0.5, "formation_energy_eV_per_atom": -0.306, "structure_is_from": "the Materials Project"}, {"formula": "WSe2", "space_group": "P6_3/mmc", "share_of_atoms": 0.5, "formation_energy_eV_per_atom": -0.614, "structure_is_from": "the Materials Project"}], "energy_above_that_mixture_meV_per_atom": 53}, "notes_on_the_results": {"notes": ["With a gap as narrow as this crystal's, r²SCAN+rVV10 can put the wrong valley lowest, as it does in Ge.", "Through its 6 Te, W1 shares edges with 6 W. Through its 6 Se, W2 shares edges with 6 W. Through its 6 Se, Mo1 shares edges with 6 Mo. Through its 6 Te, Mo2 shares edges with 6 Mo.", "The strongest bonds, judged by their lengths, form layers, and the shortest contact between those is Se–Se at 3.77 Å.", "Another structure of this formula, one from the Materials Project in space group P-3m1, lies 19 meV per atom below the crystal. That structure has a formation energy of −0.425 eV per atom and 23.0 Å³ per atom, and is listed with 12 atoms in its primitive cell. On its own mesh of k-points, that structure's gap is 0.7 eV in r²SCAN+rVV10 (a full calculation, which looks between those k-points, may find it up to 1 eV narrower, or closed).", "No moments survive from a start with parallel spins.", "The band gap is direct, at K.", "In r²SCAN+rVV10, a gap as narrow as this crystal's is often half the real one, or less."]}, "run_times": {"relaxation_and_ground_state": ["The learned potential PET-MAD, first guess at the structure, which DFT may not use (12 atoms): 14 s on 4 vCPUs (AMD EPYC).", "Our DFT code, r²SCAN+rVV10 single point, 2 runs (12 atoms): 14 s (64 k-points) and 25 s (49 k-points, spin-polarised) on 4 vCPUs (Intel Xeon).", "Our DFT code, r²SCAN+rVV10 single point (12 atoms, 288 k-points): 7 s on 16 vCPUs (AMD EPYC).", "Our DFT code, r²SCAN+rVV10 relaxation, 3 runs (12 atoms): from 11 s (144 k-points, 2 steps) to 18 s (81 k-points, 8 steps) on 16 vCPUs, summing to 41 s.", "Our DFT code, r²SCAN+rVV10 single point with band energies, 2 runs (12 atoms, 144 k-points): 11 s (bands at 65 k-points) and 15 s (bands at 23 k-points) on 16 vCPUs.", "Our DFT code, r²SCAN+rVV10+SOC single point with band energies, 2 runs (12 atoms, 64 k-points): 10 s (with a search for the band edges over many further k-points) and 11 s (bands at 8 k-points) on 16 vCPUs (AMD EPYC).", "Together these used 29 vCPU-minutes."]}}